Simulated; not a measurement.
{"formula": "TiIr3Ga2", "space_group": "P4/mmm", "property": "relaxed structure and formation energy", "method": {"name": "r²SCAN", "program": "our DFT code", "known_error": "On alloys and other crystals with few anions or none in our tests, it missed measured formation enthalpies by 0.05 eV per atom and volumes by 1.5% on average. Its competing phases and elements may have used any of our builds. Put on one zero, their energies agreed within 0.13 meV per atom in nine of ten, but about one magnetic run in fifty ended in another state."}, "notes": ["A learned potential took the relaxation's first steps, and DFT finished it. No distortion of lower symmetry was looked for, except any that an order of spins or orbitals brings, so the crystal may be unstable against one.", "The values with spin–orbit coupling rest on a further run, with no atom moved. All the others leave it out. In our tests on six compounds, our DFT code and VASP differed by 0.01 eV per atom on average in the coupling's effect on the formation energy.", "The hull is built from a list of measured and predicted phases of these elements, in the same method. Most of those were relaxed by a learned potential and then loosely by DFT, which in a few left the potential's cell as it was.", "In our tests the cohesive energies of 22 transition metals missed by 0.4 eV per atom on average, and a compound carries its elements' errors in proportion.", "The states at the Fermi level are averaged over about 0.1 eV.", "A label such as Ir1 counts that element's sites, in the structure's order.", "The formation energy is relative to ω-Ti (lower in r²SCAN than its usual form), fcc Ir and α-Ga.", "Our list of phases has no other structure of this formula, so none was compared."], "values": {"formation_energy_eV_per_atom": -0.658, "energy_above_hull_meV_per_atom": 82, "cohesive_energy_eV_per_atom": 5.95, "band_gap_eV": 0.0, "states_at_fermi_level_per_eV_per_atom": 0.3, "unenhanced_sommerfeld_coefficient_mJ_per_K2_per_mol_of_atoms": 0.7, "density_g_per_cm3": 14.9, "volume_Å3_per_atom": 14.19, "magnetic_order": "none", "formation_energy_with_spin_orbit_eV_per_atom": -0.634, "band_gap_with_spin_orbit_eV": 0.0, "states_at_fermi_level_with_spin_orbit_per_eV_per_atom": 0.31, "dimensions_of_bonding": 3, "is_polar": false, "nearest_neighbours_Å": {"Ir–Ga": 2.61, "Ti–Ir": 2.72}, "neighbours": {"Ti": "8 Ir at 2.72 Å and 4 Ti at 2.93 Å", "Ir1": "8 Ga at 2.62 Å and 4 Ir at 2.93 Å", "Ir2": "4 Ga at 2.61 Å, 4 Ti at 2.72 Å and 4 Ir at 2.93 Å", "Ga": "8 Ir (4 at 2.61 and 4 at 2.62 Å) and 4 Ga at 2.93 Å"}, "shortest_distances_of_other_pairs_Å": {"Ti–Ga": 3.36}, "lowest_mixture_of_other_formulas": [{"formula": "Ir2TiGa", "space_group": "I4/mmm", "share_of_atoms": 0.5, "formation_energy_eV_per_atom": -0.874, "structure_is_from": "OQMD"}, {"formula": "Ir3Ga5", "space_group": "P-4n2", "share_of_atoms": 0.333, "formation_energy_eV_per_atom": -0.517, "structure_is_from": "the Materials Project"}, {"formula": "TiIr3", "space_group": "Pm-3m", "share_of_atoms": 0.167, "formation_energy_eV_per_atom": -0.782, "structure_is_from": "the Materials Project"}], "energy_above_that_mixture_meV_per_atom": 82}, "structure": {"cell": {"a": 2.926, "c": 9.941}, "sites": [["Ti", "1a", 0, 0, 0], ["Ir", "1d", 0.5, 0.5, 0.5], ["Ir", "2h", 0.5, 0.5, 0.1779], ["Ga", "2g", 0, 0, 0.3384]], "relaxed_in": "r²SCAN", "before_relaxation": {"source": "a calculated one from the Alexandria database", "space_group": "P4/mmm", "cell": {"a": 2.943, "c": 10.093}, "sites": [["Ti", "1a", 0, 0, 0], ["Ir", "1d", 0.5, 0.5, 0.5], ["Ir", "2h", 0.5, 0.5, 0.1735], ["Ga", "2g", 0, 0, 0.3378]]}}, "notes_on_the_results": {"notes": ["No lower state came from starting with parallel or opposed spins."]}, "run_times": {"relaxation_and_ground_state": ["The learned potential PET-MAD, first guess at the structure, which DFT may not use (6 atoms): 11 s on 4 vCPUs (Intel Xeon).", "Our DFT code, r²SCAN single point, 11 runs: from 7 s (6 atoms, 392 k-points, light settings) to 22 s (12 atoms, 200 k-points, spin-polarised, light settings) on 4 vCPUs (AMD EPYC), summing to 2.5 min.", "Our DFT code, r²SCAN relaxation (6 atoms, 486 k-points, 6 steps): 17 s on 4 vCPUs (AMD EPYC).", "Our DFT code, r²SCAN relaxation (6 atoms, 1,014 k-points, 4 steps): 10 s on 16 vCPUs (AMD EPYC).", "Our DFT code, r²SCAN single point with band energies (6 atoms, 512 k-points, bands at 247 k-points): 16 s on 4 vCPUs (AMD EPYC).", "Our DFT code, r²SCAN single point with density of states (6 atoms, 200 k-points, 1,600-point k-mesh for the density of states): 15 s on 4 vCPUs (AMD EPYC).", "Our DFT code, r²SCAN+SOC single point with density of states (6 atoms, 200 k-points, 1,600-point k-mesh for the density of states): 12 s on 16 vCPUs (AMD EPYC).", "Together these used 20 vCPU-minutes."]}}